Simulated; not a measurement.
{"formula": "Si2Te", "space_group": "Cmcm", "property": "lattice thermal conductivity", "of": {"temperature_K": 600}, "method": {"name": "the phonons' Boltzmann equation with three-phonon, four-phonon and isotope scattering but none by electrons, and wave-like tunnelling between branches, on forces from r²SCAN+rVV10", "program": "The DFT code, phono3py 4.13 and FourPhonon 1.3, with our own scripts for the force constants", "known_error": "In our test of r²SCAN+rVV10 near 300 K on 14 crystals of layers or chains, and none of molecules, it was typically a factor of 1.4 from the measured value, and mostly too high. None of those was a metal or a magnet, or held hydrogen."}, "notes": ["The conductivity is a mean over directions, for the perfect lattice as it is at 0 K, whether or not that survives to this temperature.", "The force constants were fitted to the forces in 156 randomly displaced supercells, without the long-range forces of Born charges, which need a gap.", "Across weak bonds the value is the least sure: in three layered crystals, other random supercells moved it by 11 to 24%, and the ratio of the best direction to the worst by up to 37%.", "The strongest bonds set the cubic forces' share, which says little of a loosely held atom.", "The carriers' medians are weighted by the heat that each mode carries, and that of the free path needn't be the product of the other two. These medians follow whichever modes still carry the heat, so more scattering can raise them.", "The carriers' speed along a direction is only its part that way, and the figures that name no direction are of the mean.", "Branches are counted from the lowest at each wavevector.", "The phonons' mesh has 1,938 wavevectors, and a listed mode's share of the heat is that of all its equivalent wavevectors together. The modes nearest Γ also stand for the longer waves that the mesh misses, so their shares, and those of the lowest frequencies, depend on the mesh. The four-phonon rates are sampled at random, so the lifetime and share of a mode that is scattered mostly that way can be far off.", "Tunnelling between branches is in the conductivity, and is left out of the shares of the heat and of the medians.", "The grains' walls are taken to scatter every phonon. The values by axis within one grain have the bulk crystal's tunnelling.", "The heat capacity and the diffusivity too are the vibrations' alone.", "The supercells' electrons are smeared by 0.2 eV, which weakens any anomaly that comes from the Fermi surface.", "Wavevectors q are in the reciprocal axes of the conventional cell. After ≡ comes the shortest equivalent one.", "The values leave out spin–orbit coupling."], "caution": "Some of these results are doubtful; see the notes after them.", "structure": {"cell": {"a": 3.975, "b": 20.417, "c": 3.83}, "sites": [["Si", "4c", 0, 0.0336, 0.25], ["Si", "4c", 0, 0.5973, 0.25], ["Te", "4c", 0, 0.322, 0.25]], "relaxed_in": "r²SCAN+rVV10", "starting_structure": "a calculated one from the Alexandria database"}, "values": {"conductivity_W_per_m_K": 6.7, "conductivity_by_axis_W_per_m_K": {"a": 12, "b": 0.64, "c": 8.0}, "isotopically_pure_conductivity_W_per_m_K": 6.9, "conductivity_in_100_nm_grains_W_per_m_K": 5.3, "conductivity_by_axis_within_one_100_nm_grain_W_per_m_K": {"a": 9.3, "b": 0.44, "c": 6.0}, "frequency_below_which_heat_is_carried_in_100_nm_grains_cm-1": {"50%": 81, "90%": 221}, "percent_of_heat_by_the_lowest_three_branches_in_100_nm_grains": 41, "lattice_thermal_diffusivity_mm2_per_s": 4.4, "isochoric_heat_capacity_MJ_per_m3_K": 1.54, "heat_carriers": {"median_free_path_nm": 16, "median_speed_km_per_s": 2.4, "median_lifetime_ps": 6.0, "percent_of_heat_capacity_that_carries_half_the_heat": 8.2}, "heat_carriers_along_the_best_direction": {"median_speed_km_per_s": 2.4, "median_lifetime_ps": 3.7, "percent_of_heat_capacity_that_carries_half_the_heat": 5.0}, "heat_carriers_along_the_worst_direction": {"median_speed_km_per_s": 1.1, "median_lifetime_ps": 20, "percent_of_heat_capacity_that_carries_half_the_heat": 0.16}, "frequency_below_which_heat_is_carried_cm-1": {"50%": 73, "90%": 208}, "percent_of_heat_by_frequency_cm-1": {"0 to 50": 28, "50 to 100": 37, "100 to 150": 14, "150 to 200": 11, "200 to 250": 4, "250 to 300": 2, "over 300": 4}, "percent_of_heat_by_branch": {"1": 15, "2": 18, "3": 15, "4": 8, "5": 7, "6": 4, "7 to 18": 34}, "modes_that_carry_the_most_heat": [{"branch": 3, "at": "q = (0, 0, 1/19)", "equivalent_wavevectors": 2, "frequency_cm-1": 26, "speed_km_per_s": 5.5, "lifetime_ps": 73, "percent_of_heat": 1.8}, {"branch": 3, "at": "q = (1/17, 0, 1/19)", "equivalent_wavevectors": 4, "frequency_cm-1": 29, "speed_km_per_s": 4.4, "lifetime_ps": 44, "percent_of_heat": 1.4}, {"branch": 3, "at": "q = (1/17, 1/3, 1/19)", "equivalent_wavevectors": 8, "frequency_cm-1": 33, "speed_km_per_s": 4.1, "lifetime_ps": 19, "percent_of_heat": 0.9}, {"branch": 1, "at": "q = (0, 0, 1/19)", "equivalent_wavevectors": 2, "frequency_cm-1": 10, "speed_km_per_s": 2.0, "lifetime_ps": 270, "percent_of_heat": 0.9}, {"branch": 2, "at": "q = (1/17, 0, 0)", "equivalent_wavevectors": 2, "frequency_cm-1": 10, "speed_km_per_s": 2.1, "lifetime_ps": 220, "percent_of_heat": 0.9}, {"branch": 2, "at": "q = (1/17, 1/3, 1/19)", "equivalent_wavevectors": 8, "frequency_cm-1": 25, "speed_km_per_s": 2.9, "lifetime_ps": 32, "percent_of_heat": 0.8}, {"branch": 3, "at": "q = (0, 1/3, 1/19)", "equivalent_wavevectors": 4, "frequency_cm-1": 31, "speed_km_per_s": 4.6, "lifetime_ps": 20, "percent_of_heat": 0.7}, {"branch": 2, "at": "q = (2/17, 0, 1/19)", "equivalent_wavevectors": 4, "frequency_cm-1": 31, "speed_km_per_s": 3.7, "lifetime_ps": 36, "percent_of_heat": 0.6}], "heat_capacity_weighted_anharmonic_linewidth_percent_of_frequency": 1.7, "cubic_forces_at_classical_thermal_displacements_percent_of_harmonic": 23, "four_phonon_percent_of_heat_carrying_phonons_scattering": 18, "tunnelling_percent_of_conductivity": 1}, "ground_state": {"method": "r²SCAN+rVV10", "program": "dft", "energy_above_hull_meV_per_atom": 53, "magnetic_order": "none"}, "notes_on_the_results": {"notes": ["In r²SCAN+rVV10 the crystal has no gap, or one of under 0.1 eV. Heat that electrons carry, which is most of a good metal's, is left out, and so is their scattering of phonons. In our test, InAs, InSb and black phosphorus, whose calculated gaps are under 0.1 eV, came within 13% of their measured conductivities. Cu, TiC and θ-TaN came within 15% of the lattice's part in published calculations that have that scattering, but W was 4 times as high. Al was about 2 to 3.5 times as high as published even without it. TiN, HfN, TaC and NbC, which were checked for their high values, were 4 to 9 times as high as published lattice parts.", "The conductivity would be 41% higher without four-phonon scattering, and 19% lower in the relaxation-time approximation. The rise without four-phonon scattering is more than those collisions' share suggests, partly since it rests on modes with little other scattering, which are sampled coarsely.", "Our own correction for the longest sound waves, which phono3py's mesh samples poorly, gives 4% of the conductivity.", "By the fitted force constants, the lowest optical mode at Γ is 43 cm⁻¹, moving the atoms mostly along a, with 99% of its kinetic energy on Te; and the lowest mode of the waves that double the cell, at q = (1, 0, 1/2) ≡ (0, 1, 1/2), is 18 cm⁻¹, moving the atoms mostly along a, with 98% of its kinetic energy on Te. Under 40 cm⁻¹ the fit can be off by tens of cm⁻¹, and can hide a weak instability. But a separate calculation by frozen waves gave 8 cm⁻¹ for the lowest mode of the waves that double the cell. So at least one of the two calculations is off there, and the conductivity may be too.", "In its harmonic spectrum, by frozen waves, a mode at Γ or on the zone's boundary is too soft, beside the calculation's noise, to be sure of its frequency or that it's real."]}, "run_times": {"this_property": ["Drawing of randomly displaced supercells: 1 s on 4 vCPUs (AMD EPYC).", "r²SCAN+rVV10 single point, 160 runs: from 7 s (18 atoms, 45 k-points) to 32 s (30 atoms, 42 k-points) on 16 vCPUs (AMD EPYC), summing to 38 min.", "phono3py and FourPhonon, phonon Boltzmann transport with three-phonon scattering and randomly sampled four-phonon processes, after a fit of force constants to given forces (6 atoms, 1,938 three-phonon q-points): 3.9 min on 16 vCPUs (Intel Xeon).", "Together these used 11 vCPU-hours."]}}